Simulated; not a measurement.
{"formula": "Ta2Pt3Se8", "space_group": "Pbam", "property": "point defect", "of": {"defect": "Br on Se's site", "site": ["Se", "4h", 0.0667, 0.3747, 0.5]}, "method": {"name": "r²SCAN supercell at one k-point, searched from several starting structures in PBEsol, corrected for its size, and set against HSE06's band edges", "program": "VASP 6.6.1, with our DFT code for the band edges and the permittivity, and pydefect 0.10.1 for the correction"}, "notes": ["Br₂ is taken as no richer than at 1000 K and 1 bar, and all else is at 0 K.", "Only the nearest neighbours are listed, so longer bonds may be left out."], "caution": "Some of these results are doubtful; see the notes after them.", "structure": {"cell": {"a": 11.07, "b": 15.297, "c": 3.587}, "sites": [["Pt", "2a", 0, 0, 0], ["Pt", "4g", 0.1441, 0.2778, 0], ["Ta", "4h", 0.2006, 0.8749, 0.5], ["Se", "4g", 0.0308, 0.8418, 0], ["Se", "4g", 0.2216, 0.9996, 0], ["Se", "4h", 0.0667, 0.3747, 0.5], ["Se", "4h", 0.2347, 0.7085, 0.5]], "relaxed_in": "r²SCAN", "starting_structure": "a calculated one from the Materials Project"}, "values": {"host_band_gap_eV": 1.17, "stable_charges": [1, 0], "further_charges_may_be_stable": true, "transition_levels": [{"charges": "+1/0", "above_valence_band_eV": null, "below_conduction_band_eV": null}], "formation_energy_with_fermi_level_at_valence_band_top_eV": {"+1": 0.39, "0": null, "-1": 2.72}, "formation_energy_with_fermi_level_in_mid_gap_eV": 0.97, "growth_for_these_energies": {"favours_the_defect": "most", "chemical_potentials_from_elements_at_0_K_eV": {"Br": -1.08, "Se": -0.61}, "in_equilibrium_with": ["Br₂ gas at 1000 K and 1 bar", "solid TaPt₃ from the Materials Project", "solid TaSe₂ from the Materials Project"]}, "unpaired_electrons": {"+1": 0, "0": 1}}, "ground_state": {"method": "r²SCAN", "program": "our DFT code", "energy_above_hull_meV_per_atom": 0, "magnetic_order": "none"}, "notes_on_the_results": {"notes": ["Charges from +1 to −1 were calculated, in a supercell of 78 atoms whose images lie 10.8 Å apart. There, at one mean-value k-point, away from Γ, VASP relaxed 13 defect structures with PBEsol, and then, with r²SCAN, the best at each charge that the defect held. A relaxation stops, often at its first step in the second functional, once it is predicted to gain under 4 meV more in the first or 8 meV in the second, and that gain is counted. One that runs out of steps may have up to 50 meV left. The size correction (after Kumagai and Oba) uses a static permittivity of 11.7 to 18.6 by axis. Of three sites it is on the one that is lowest at a charge of +1, by 0.01 and 0.17 eV in PBEsol. Its other charges were started only there, and on another site its levels may differ. Of the four sites that Se has, only three were calculated.", "Aligned by the mean electrostatic potential, HSE06's valence-band top lies 0.25 eV below r²SCAN's, and its conduction-band bottom 0.06 eV above r²SCAN's, whose gap is 0.86 eV with the supercell's settings. These values leave out spin–orbit coupling, which narrows the ground state's gap by 0.05 eV. Unless it is said below, a deep level stays put while those edges move, so its depth changes by that edge's shift.", "It isn't known whether the defect can turn negative.", "At a charge of +1, it has 2 Pt at 2.56 Å and 1 Ta at 2.71 Å, where Se had 2 Pt at 2.48 Å and 1 Ta at 2.58 Å. At a charge of 0 the defect has the localised electron. 33% of its orbital is on one Pt, with 16% on one Se and 9% on one Br nearby. The Pt's 4 bonds to Se, of 2.43 to 2.67 Å, change by between −0.03 and +0.09 Å, and its bond to Br, of 2.56 Å, lengthens by 0.26 Å.", "The following capture's numbers are only for information, and aren't settled, since the energy of one of its two charges isn't. At a charge of 0 the defect can capture a hole from the valence-band top, which frees 0.85 eV. The atoms then move, by 3.1 amu^½ Å in mass-weighted distance, and give 0.28 eV to phonons, so the emission peaks at 0.57 eV. Of that relaxation, 0.03 eV is the correction for the cell's size, mostly for the ions' polarisation beyond it. The motion and its forces are only those within the cell. By the forces that set off that motion, the phonons' mean energy is 17 meV, and so the Huang–Rhys factor is 17. That makes the band 0.16 eV wide at half its height in the cold, and 0.29 eV at 300 K. The two states' parabolas cross 0.28 eV up, which is the classical barrier to capture without light. Any error in HSE06's gap passes into these energies.", "At a charge of 0 the electron is loosely trapped. In our tests such ones came out up to 1.1 eV deeper than in HSE06, so that charge's energy and levels aren't settled.", "These numbers aren't settled, and are only for information. With the Fermi level at the valence-band top, the formation energy came out at 1.24 eV at a charge of 0. A localised carrier's energy is from an orbital of the distorted cell without it, and moves with its band edge from r²SCAN to HSE06. Counted from the valence-band top, the runs put the level (+1/0) at 0.85 eV.", "The remaining notes are on the crystal's structure and ground state.", "At its size, the gap in r²SCAN is typically 20 to 40% too narrow, by our tests, and can be under half the real one."], "on_the_method": {"known_error": "Twenty donors' levels were 0.15 eV from measured ones on average, but the seven deeper than 0.1 eV were 0.4 off and the worst 1.4; formation energies were 0.5 eV off for Schottky and Frenkel pairs, nearly all in halides, and a like calculation of neutral oxygen vacancies was 0.8 eV off."}}, "run_times": {"this_property": ["Our DFT code, r²SCAN single point (26 atoms, 20 k-points): 24 s on 4 vCPUs (AMD EPYC).", "Our DFT code, HSE06 single point with band energies (26 atoms, 24 k-points, bands at 2 k-points): 5.2 min on 32 vCPUs (AMD EPYC).", "Our DFT code, HSE06 single point (26 atoms, 24 k-points): 4.2 min on 32 vCPUs (AMD EPYC).", "Our DFT code, r²SCAN single point with band energies (26 atoms, 32 k-points, bands at 4 k-points): 42 s on 4 vCPUs (AMD EPYC).", "Our DFT code, r²SCAN DFPT Γ-point phonons, permittivity and Born charges with their ground state (26 atoms, 40 k-points, further k-points of its own for the field's response): 15 s on one H100 GPU.", "pydefect, finite-size charge corrections, 18 runs: 2 to 4 s each on 4 vCPUs (Intel Xeon), summing to 42 s.", "Its runs, timed or not, include those on the perfect crystal, and any on an element, but not those behind its hull of competing phases."]}}